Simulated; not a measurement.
{"formula": "Pb2(CO3)Br2", "space_group": "P4/mbm", "property": "band gap", "method": {"name": "HSE06, without phonons or spin–orbit coupling, but for the values that name the coupling", "program": "dft", "known_error": "In our tests on ten halides of Tl or Pb, HSE06 without spin–orbit coupling missed the measured gap by 0.3 eV on average, either way."}, "notes": ["The change that spin–orbit coupling makes to the gap is from HSE06 made self-consistent with it.", "In our tests on five halides of Tl or Pb, HSE06's gap with the coupling was 0.4 to 1.0 eV narrower than the measured one."], "values": {"band_gap_eV": 3.73, "gap_type": "direct", "valence_top_at": "Γ", "conduction_bottom_at": "Γ", "least_direct_gap_eV": 3.73, "band_gap_with_spin_orbit_eV": 3.21, "least_direct_gap_with_spin_orbit_eV": 3.21}, "structure": {"cell": {"a": 8.369, "c": 9.151}, "sites": [["Pb", "8k", 0.162, 0.662, 0.2498], ["C", "4g", 0.3243, 0.8243, 0], ["O", "4g", 0.2139, 0.7139, 0], ["O", "8k", 0.3735, 0.8735, 0.1243], ["Br", "4e", 0, 0, 0.2314], ["Br", "4h", 0.3485, 0.8485, 0.5]], "relaxed_in": "r²SCAN", "starting_structure": "a measured one from the Crystallography Open Database"}, "ground_state": {"method": "r²SCAN", "program": "dft", "energy_above_hull_meV_per_atom": 0, "band_gap_eV": 3.24, "band_gap_with_spin_orbit_eV": 2.7, "magnetic_order": "none"}, "run_times": {"this_property": ["HSE06 single point with band energies (32 atoms, 8 k-points, bands at 4 k-points): 27 s on 16 vCPUs (AMD EPYC).", "HSE06 single point (32 atoms, 8 k-points): 14 s on 16 vCPUs (AMD EPYC).", "HSE06+SOC single point (32 atoms, 8 k-points): 66 s on 32 vCPUs (AMD EPYC).", "Together these used 46 vCPU-minutes."]}}